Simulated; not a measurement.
{"formula": "FeAl2S4", "space_group": "I-42m", "property": "effective masses", "method": {"name": "r²SCAN without spin–orbit coupling or phonons, as the bare bands' conductivity masses, averaged over each edge's carriers at 300 K", "program": "The DFT code and BoltzTraP2 26.3.1"}, "notes": ["A carrier's mass is the harmonic mean over directions.", "The distance to the next band is the least at one k-point, among the states within 0.1 eV of the edge.", "The masses are averaged over magnetic domains.", "The moments are held in their order, which a real crystal may have lost at 300 K. Another order, even of nearly the same energy, can halve or double a heavy mass.", "The remaining notes are on the crystal's structure and ground state.", "r²SCAN can choose the wrong magnetic order, or give one to a crystal that really has none."], "caution": "Some of these results are doubtful; see the notes after them.", "structure": {"cell": {"a": 5.166, "c": 10.981}, "sites": [["Fe", "2a", 0, 0, 0], ["Al", "4d", 0, 0.5, 0.25], ["S", "8i", 0.245, 0.245, 0.3726]], "relaxed_in": "r²SCAN", "starting_structure": "a calculated one from the Alexandria database"}, "values": {"electron_mass_mₑ": 13, "electron_masses_by_direction_mₑ": {"in the ab plane": 17, "along c": 8.3}, "electron_density_of_states_mass_mₑ": 9.2, "effective_density_of_conduction_states_at_300_K_per_cm3": 7e+20, "distance_to_the_next_conduction_band_of_its_spin_eV": 0.16, "hole_mass_mₑ": 14, "hole_masses_by_direction_mₑ": {"in the ab plane": 19, "along c": 9.3}, "hole_density_of_states_mass_mₑ": 20, "effective_density_of_valence_states_at_300_K_per_cm3": 2.2e+21, "distance_to_the_next_valence_band_of_its_spin_eV": 0.97}, "ground_state": {"method": "r²SCAN", "program": "dft", "energy_above_hull_meV_per_atom": 0, "magnetic_order": "antiferromagnetic"}, "notes_on_the_results": {"notes": ["HSE06 puts a band edge in another valley, so the masses may differ from these.", "The gap of these bands, 1.07 eV, is well under HSE06's, 3.32, but HSE06 can overstate the gaps of such compounds, so either may be the nearer.", "The magnetic cell is twice as large as the crystal's primitive cell. That folds the bands, so the next band can be the same one, brought from another wavevector.", "The remaining notes are on the crystal's structure and ground state.", "Without a U, the gap in r²SCAN of a compound with moments on an open d shell can be several times too narrow."], "on_the_method": {"known_error": "We have no test on magnets or on bands as narrow as its electrons' and holes', whose masses depend strongly on the functional, and whose real carriers often hop as small polarons."}}, "run_times": {"this_property": ["r²SCAN single point with band energies, 5 runs (14 atoms, 128 k-points, spin-polarised): from 11 s (bands at 57 k-points) to 55 s (bands at 272 k-points) on 16 vCPUs (AMD EPYC), summing to 2.4 min.", "BoltzTraP2, band interpolation and Boltzmann transport (14 atoms, 8 bands, 293 irreducible k-points): 5 s on 4 vCPUs (Intel Xeon).", "Together these used 39 vCPU-minutes."]}}